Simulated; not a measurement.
{"formula": "Y2CBr2", "space_group": "R-3m", "property": "infrared spectrum", "method": {"name": "r²SCAN+rVV10, from the harmonic vibrations at Γ and the Born charges, with the response to a field in r²SCAN", "program": "dft", "known_error": "In our tests of r²SCAN on 200 measured infrared and Raman lines of 41 crystals, half of the frequencies were within 1.6% and nine in ten within 7%, soft ones worst, but no intensity was compared with a measurement."}, "notes": ["By symmetry, the optical modes are 2A1g + 2Eg, seen in Raman spectra alone; and 2A2u + 2Eu, seen in infrared spectra alone.", "Only a few kinds of bond are examined in naming a mode's motion, so it may also stretch others.", "The lines are at their harmonic, transverse frequencies. Stability away from Γ wasn't calculated. Intensities are areas, averaged over directions and for a mole of the formula as it's written. A relative one has the largest as 100, and is null where symmetry forbids the line. Brackets give the direction of the field that is absorbed. Only the main shares of the kinetic energy are given.", "The remaining notes are on the crystal's structure and ground state.", "The gap in r²SCAN+rVV10 is typically 20 to 30% too narrow, by our tests."], "structure": {"cell": {"a": 3.75, "c": 29.093}, "sites": [["Y", "6c", 0, 0, 0.3791], ["C", "3a", 0, 0, 0], ["Br", "6c", 0, 0, 0.2216]], "relaxed_in": "r²SCAN+rVV10", "starting_structure": "a calculated one from the Materials Cloud three-dimensional crystals database, as copied in the data set Massive Atomic Diversity"}, "values": {"infrared_active_lines": 4, "strongest_line_cm-1": 288, "its_intensity_km_per_mol": 5132, "total_intensity_km_per_mol": 6270, "highest_polar_longitudinal_frequency_cm-1": 547, "lines": [{"frequency_cm-1": 80, "symmetry": "Eg", "relative_intensity": null, "raman_active": true, "kinetic_energy": "Br 85%"}, {"frequency_cm-1": 109, "symmetry": "Eu (⊥ c)", "relative_intensity": 14, "raman_active": false, "kinetic_energy": "Br 53%, Y 47%"}, {"frequency_cm-1": 130, "symmetry": "A1g", "relative_intensity": null, "raman_active": true, "kinetic_energy": "Br 87%"}, {"frequency_cm-1": 143, "symmetry": "Eg", "relative_intensity": null, "raman_active": true, "kinetic_energy": "Y 85%"}, {"frequency_cm-1": 192, "symmetry": "A2u (∥ c)", "relative_intensity": 1, "raman_active": false, "kinetic_energy": "Br 54%, Y 44%"}, {"frequency_cm-1": 277, "symmetry": "A1g", "relative_intensity": null, "raman_active": true, "kinetic_energy": "Y 87%"}, {"frequency_cm-1": 288, "symmetry": "Eu (⊥ c)", "relative_intensity": 100, "raman_active": false, "kinetic_energy": "C 97%", "motion": "stretches Y–C"}, {"frequency_cm-1": 514, "symmetry": "A2u (∥ c)", "relative_intensity": 7, "raman_active": false, "kinetic_energy": "C 95%", "motion": "stretches Y–C"}]}, "ground_state": {"method": "r²SCAN+rVV10", "program": "dft", "energy_above_hull_meV_per_atom": 0, "magnetic_order": "none"}, "notes_on_the_results": {"notes": ["The Born charges, as means over directions and each element's atoms, are 3.50 for Y, −4.33 for C and −1.34 for Br. A line's dipole needn't follow from the mean Born charges, since their principal values run from 2.01 to 4.25 for Y and from −5.52 to −1.94 for C."]}, "run_times": {"this_property": ["r²SCAN+rVV10 finite-difference Γ-point phonons with their ground state (5 atoms, 242 k-points): 17 s on 16 vCPUs (AMD EPYC).", "r²SCAN DFPT permittivity and Born charges with their ground state (5 atoms, 242 k-points, further k-points of its own for the field's response): 29 s on 16 vCPUs (AMD EPYC).", "Together these used 12 vCPU-minutes."]}}